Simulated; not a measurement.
{"material": "amorphous Y₀.₈Ta₀.₂O₁.₀₃N₀.₄₄ on 4H-SiC", "family": "amorphous insulators on GaN and silicon carbide", "design": {"channel": "4H-SiC", "host": "Y", "guest": "Ta", "share": 0.2, "nitrogen": 0.3}, "what": "one periodic stack of amorphous Y₀.₈Ta₀.₂O₁.₀₃N₀.₄₄ and 4H-SiC(0001), with two interfaces", "formula": "Ta8Y31C120H24N21O47Si120", "method": "Quenched from the melt with the learned potential PET-MAD, and partly relaxed in r²SCAN with the channel's inner planes held. The barriers use this stack's line-up, HSE06 edges for the channel, and dielectric-dependent PBE0 edges for the vibrating glass. The channel is two mirrored halves, whose backs are capped with hydrogen and face each other across a gap.", "check_against_measurements": {"summary": "Barriers for holes were compared with 18 photoemission values from three groups, mostly of simple oxides on GaN. A change of insulator within one group's values was 0.63 eV off, against 1.03 eV for predicting no change, but among the metal oxides alone it was hardly better than predicting no change. Barriers for electrons failed the same check (1.6 eV off, no better than no change), and oxynitrides, the interface's own dipole and the other properties are unchecked.", "properties": {"barrier for holes": {"bar": "missed, with an error in a change of 0.63 eV, where 0.5 was allowed and predicting no change gives 1.03", "least_change_taken_as_resolved": "0.65 eV"}}, "failed": {"barrier for electrons": "an error in a change of 1.63 eV, against a bar of 0.50 and 1.60 for predicting no change"}}, "known_limit": "Against 12 measured cases on GaN and SiC, ten of this method's conduction edges were within about 0.8 eV, as often high as low. MgO's was about 3 eV too low, and that of an oxide of Al and Ti 1.5 eV too high. So a change in the barrier for electrons between insulators was no better than predicting none.", "caveats": ["By our own rule, a cell is partly crystallised if its cations' strongest Bragg peak is over half a perfect crystal's. Glassy ones have 0.15 to 0.4 of it, and some lie between.", "The hybrid's gaps of these glasses can miss those of real films by about 2 eV either way. Silica's is 9.9 eV against a measured 8.9 (Afanas'ev and Stesmans, 2000), and MgO's barriers on GaN are 2.3 eV for holes and 0.1 for electrons, against a measured 1.2 and 2.8 (Supardan and colleagues, 2019)."], "quench_ps": 13.8, "partly_crystallised": false, "strongest_bragg_peak_of_the_cations": 0.236, "barriers_ev": {"electrons": 0.177, "holes": 0.914}, "r2scan_gap_at_one_k_point_ev": 0.862, "largest_force_left_ev_angstrom": 0.178, "structure_from_learned_potential": {"lattice_angstrom": [[9.228, 5.328, 0.0], [-9.228, 5.328, 0.0], [0.0, 0.0, 46.358]], "sites_fractional": [["Si", 0.9973, 0.497, 0.5955], ["Si", 0.1639, 0.8309, 0.5903], ["Si", 0.0009, 0.0029, 0.5938], ["Si", 0.165, 0.3383, 0.5945], ["Si", 0.3342, 0.6662, 0.5866], ["Si", 0.3313, 0.1736, 0.5919], ["Si", 0.5096, 0.505, 0.5902], ["Si", 0.6635, 0.8368, 0.5912], ["Si", 0.4906, 0.9978, 0.5918], ["Si", 0.6582, 0.3243, 0.5912], ["Si", 0.8338, 0.6761, 0.5919], ["Si", 0.8306, 0.1672, 0.5908], ["C", 0.1629, 0.6628, 0.5776], ["C", 0.3289, 0.0025, 0.5778], ["C", 0.1641, 0.1705, 0.5789], ["C", 0.3359, 0.4991, 0.5776], ["C", 0.4981, 0.8367, 0.5769], ["C", 0.4987, 0.3331, 0.5767], ["C", 0.6691, 0.6738, 0.5767], ["C", 0.8337, 0.001, 0.5781], ["C", 0.6608, 0.1612, 0.5771], ["C", 0.83, 0.5005, 0.5803], ["C", 0.001, 0.8368, 0.5777], ["C", 0.9987, 0.3354, 0.5784], ["Si", 0.1654, 0.665, 0.5368], ["Si", 0.3326, 0.001, 0.5371], ["Si", 0.1656, 0.1673, 0.5379], ["Si", 0.3334, 0.4992, 0.5368], ["Si", 0.5, 0.8342, 0.5364], ["Si", 0.4996, 0.333, 0.5367], ["Si", 0.6675, 0.6681, 0.5367], ["Si", 0.8341, 0.0002, 0.5374], ["Si", 0.6654, 0.1655, 0.5369], ["Si", 0.8331, 0.5001, 0.5382], ["Si", 0.0, 0.8344, 0.5372], ["Si", 1.0, 0.334, 0.5377], ["C", 0.1667, 0.5, 0.5234], ["C", 0.3333, 0.8333, 0.5234], ["C", 0.1667, 1.0, 0.5234], ["C", 0.3333, 0.3333, 0.5234], ["C", 0.5, 0.6667, 0.5234], ["C", 0.5, 0.1667, 0.5234], ["C", 0.6667, 0.5, 0.5234], ["C", 0.8333, 0.8333, 0.5234], ["C", 0.6667, 1.0, 0.5234], ["C", 0.8333, 0.3333, 0.5234], ["C", 0.0, 0.6667, 0.5234], ["C", 0.0, 0.1667, 0.5234], ["Si", 0.1667, 0.5, 0.4825], ["Si", 0.3333, 0.8333, 0.4825], ["Si", 0.1667, 1.0, 0.4825], ["Si", 0.3333, 0.3333, 0.4825], ["Si", 0.5, 0.6667, 0.4825], ["Si", 0.5, 0.1667, 0.4825], ["Si", 0.6667, 0.5, 0.4825], ["Si", 0.8333, 0.8333, 0.4825], ["Si", 0.6667, 1.0, 0.4825], ["Si", 0.8333, 0.3333, 0.4825], ["Si", 0.0, 0.6667, 0.4825], ["Si", 0.0, 0.1667, 0.4825], ["C", 0.1667, 0.6667, 0.4689], ["C", 0.3333, 0.0, 0.4689], ["C", 0.1667, 0.1667, 0.4689], ["C", 0.3333, 0.5, 0.4689], ["C", 0.5, 0.8333, 0.4689], ["C", 0.5, 0.3333, 0.4689], ["C", 0.6667, 0.6667, 0.4689], ["C", 0.8333, 0.0, 0.4689], ["C", 0.6667, 0.1667, 0.4689], ["C", 0.8333, 0.5, 0.4689], ["C", 0.0, 0.8333, 0.4689], ["C", 0.0, 0.3333, 0.4689], ["Si", 0.1667, 0.6667, 0.4282], ["Si", 0.3333, 0.0, 0.4282], ["Si", 0.1667, 0.1667, 0.4282], ["Si", 0.3333, 0.5, 0.4282], ["Si", 0.5, 0.8333, 0.4282], ["Si", 0.5, 0.3333, 0.4282], ["Si", 0.6667, 0.6667, 0.4282], ["Si", 0.8333, 0.0, 0.4282], ["Si", 0.6667, 0.1667, 0.4282], ["Si", 0.8333, 0.5, 0.4282], ["Si", 0.0, 0.8333, 0.4282], ["Si", 0.0, 0.3333, 0.4282], ["C", 1.0, 0.5, 0.4147], ["C", 0.1667, 0.8333, 0.4147], ["C", 0.0, 0.0, 0.4147], ["C", 0.1667, 0.3333, 0.4147], ["C", 0.3333, 0.6667, 0.4147], ["C", 0.3333, 0.1667, 0.4147], ["C", 0.5, 0.5, 0.4147], ["C", 0.6667, 0.8333, 0.4147], ["C", 0.5, 1.0, 0.4147], ["C", 0.6667, 0.3333, 0.4147], ["C", 0.8333, 0.6667, 0.4147], ["C", 0.8333, 0.1667, 0.4147], ["Si", 1.0, 0.5, 0.3739], ["Si", 0.1667, 0.8333, 0.3739], ["Si", 0.0, 0.0, 0.3739], ["Si", 0.1667, 0.3333, 0.3739], ["Si", 0.3333, 0.6667, 0.3739], ["Si", 0.3333, 0.1667, 0.3739], ["Si", 0.5, 0.5, 0.3739], ["Si", 0.6667, 0.8333, 0.3739], ["Si", 0.5, 1.0, 0.3739], ["Si", 0.6667, 0.3333, 0.3739], ["Si", 0.8333, 0.6667, 0.3739], ["Si", 0.8333, 0.1667, 0.3739], ["C", 0.1667, 0.6667, 0.3603], ["C", 0.3333, 0.0, 0.3603], ["C", 0.1667, 0.1667, 0.3603], ["C", 0.3333, 0.5, 0.3603], ["C", 0.5, 0.8333, 0.3603], ["C", 0.5, 0.3333, 0.3603], ["C", 0.6667, 0.6667, 0.3603], ["C", 0.8333, 0.0, 0.3603], ["C", 0.6667, 0.1667, 0.3603], ["C", 0.8333, 0.5, 0.3603], ["C", 0.0, 0.8333, 0.3603], ["C", 0.0, 0.3333, 0.3603], ["H", 0.1667, 0.6667, 0.3372], ["H", 0.3333, 0.0, 0.3372], ["H", 0.1667, 0.1667, 0.3372], ["H", 0.3333, 0.5, 0.3372], ["H", 0.5, 0.8333, 0.3372], ["H", 0.5, 0.3333, 0.3372], ["H", 0.6667, 0.6667, 0.3372], ["H", 0.8333, 0.0, 0.3372], ["H", 0.6667, 0.1667, 0.3372], ["H", 0.8333, 0.5, 0.3372], ["H", 0.0, 0.8333, 0.3372], ["H", 0.0, 0.3333, 0.3372], ["Si", 0.9974, 0.4996, 0.9973], ["Si", 0.1671, 0.8361, 0.9984], ["Si", 0.0026, 0.0017, 0.0004], ["Si", 0.1672, 0.3346, 0.9954], ["Si", 0.3357, 0.6715, 0.9998], ["Si", 0.3321, 0.1676, 0.0005], ["Si", 0.503, 0.5012, 0.0041], ["Si", 0.6672, 0.8366, 0.0002], ["Si", 0.5025, 0.0034, 0.0016], ["Si", 0.6674, 0.332, 0.9993], ["Si", 0.8318, 0.6667, 0.9981], ["Si", 0.8357, 0.1683, 0.9987], ["C", 0.1662, 0.6681, 0.012], ["C", 0.3324, 0.0003, 0.014], ["C", 0.1679, 0.1708, 0.0134], ["C", 0.3329, 0.502, 0.0128], ["C", 0.5007, 0.8349, 0.0143], ["C", 0.5009, 0.3323, 0.0141], ["C", 0.6698, 0.6706, 0.0138], ["C", 0.8341, 0.0008, 0.0136], ["C", 0.6694, 0.1683, 0.014], ["C", 0.833, 0.5013, 0.0127], ["C", 0.0, 0.832, 0.0132], ["C", 0.0024, 0.3365, 0.0121], ["Si", 0.1661, 0.6668, 0.0534], ["Si", 0.3323, 0.9995, 0.0543], ["Si", 0.1666, 0.168, 0.0538], ["Si", 0.3326, 0.4997, 0.0539], ["Si", 0.5001, 0.8334, 0.0546], ["Si", 0.5002, 0.3331, 0.0546], ["Si", 0.6676, 0.6674, 0.0545], ["Si", 0.8335, 0.0004, 0.054], ["Si", 0.6677, 0.1673, 0.0542], ["Si", 0.8338, 0.5004, 0.0535], ["Si", 0.0001, 0.8327, 0.0538], ["Si", 0.0008, 0.334, 0.0531], ["C", 0.1667, 0.5, 0.0678], ["C", 0.3333, 0.8333, 0.0678], ["C", 0.1667, 1.0, 0.0678], ["C", 0.3333, 0.3333, 0.0678], ["C", 0.5, 0.6667, 0.0678], ["C", 0.5, 0.1667, 0.0678], ["C", 0.6667, 0.5, 0.0678], ["C", 0.8333, 0.8333, 0.0678], ["C", 0.6667, 1.0, 0.0678], ["C", 0.8333, 0.3333, 0.0678], ["C", 0.0, 0.6667, 0.0678], ["C", 0.0, 0.1667, 0.0678], ["Si", 0.1667, 0.5, 0.1086], ["Si", 0.3333, 0.8333, 0.1086], ["Si", 0.1667, 1.0, 0.1086], ["Si", 0.3333, 0.3333, 0.1086], ["Si", 0.5, 0.6667, 0.1086], ["Si", 0.5, 0.1667, 0.1086], ["Si", 0.6667, 0.5, 0.1086], ["Si", 0.8333, 0.8333, 0.1086], ["Si", 0.6667, 1.0, 0.1086], ["Si", 0.8333, 0.3333, 0.1086], ["Si", 0.0, 0.6667, 0.1086], ["Si", 0.0, 0.1667, 0.1086], ["C", 0.1667, 0.6667, 0.1222], ["C", 0.3333, 0.0, 0.1222], ["C", 0.1667, 0.1667, 0.1222], ["C", 0.3333, 0.5, 0.1222], ["C", 0.5, 0.8333, 0.1222], ["C", 0.5, 0.3333, 0.1222], ["C", 0.6667, 0.6667, 0.1222], ["C", 0.8333, 0.0, 0.1222], ["C", 0.6667, 0.1667, 0.1222], ["C", 0.8333, 0.5, 0.1222], ["C", 0.0, 0.8333, 0.1222], ["C", 0.0, 0.3333, 0.1222], ["Si", 0.1667, 0.6667, 0.1629], ["Si", 0.3333, 0.0, 0.1629], ["Si", 0.1667, 0.1667, 0.1629], ["Si", 0.3333, 0.5, 0.1629], ["Si", 0.5, 0.8333, 0.1629], ["Si", 0.5, 0.3333, 0.1629], ["Si", 0.6667, 0.6667, 0.1629], ["Si", 0.8333, 0.0, 0.1629], ["Si", 0.6667, 0.1667, 0.1629], ["Si", 0.8333, 0.5, 0.1629], ["Si", 0.0, 0.8333, 0.1629], ["Si", 0.0, 0.3333, 0.1629], ["C", 1.0, 0.5, 0.1764], ["C", 0.1667, 0.8333, 0.1764], ["C", 0.0, 0.0, 0.1764], ["C", 0.1667, 0.3333, 0.1764], ["C", 0.3333, 0.6667, 0.1764], ["C", 0.3333, 0.1667, 0.1764], ["C", 0.5, 0.5, 0.1764], ["C", 0.6667, 0.8333, 0.1764], ["C", 0.5, 1.0, 0.1764], ["C", 0.6667, 0.3333, 0.1764], ["C", 0.8333, 0.6667, 0.1764], ["C", 0.8333, 0.1667, 0.1764], ["Si", 1.0, 0.5, 0.2173], ["Si", 0.1667, 0.8333, 0.2173], ["Si", 0.0, 0.0, 0.2173], ["Si", 0.1667, 0.3333, 0.2173], ["Si", 0.3333, 0.6667, 0.2173], ["Si", 0.3333, 0.1667, 0.2173], ["Si", 0.5, 0.5, 0.2173], ["Si", 0.6667, 0.8333, 0.2173], ["Si", 0.5, 1.0, 0.2173], ["Si", 0.6667, 0.3333, 0.2173], ["Si", 0.8333, 0.6667, 0.2173], ["Si", 0.8333, 0.1667, 0.2173], ["C", 0.1667, 0.6667, 0.2309], ["C", 0.3333, 0.0, 0.2309], ["C", 0.1667, 0.1667, 0.2309], ["C", 0.3333, 0.5, 0.2309], ["C", 0.5, 0.8333, 0.2309], ["C", 0.5, 0.3333, 0.2309], ["C", 0.6667, 0.6667, 0.2309], ["C", 0.8333, 0.0, 0.2309], ["C", 0.6667, 0.1667, 0.2309], ["C", 0.8333, 0.5, 0.2309], ["C", 0.0, 0.8333, 0.2309], ["C", 0.0, 0.3333, 0.2309], ["H", 0.1667, 0.6667, 0.2539], ["H", 0.3333, 0.0, 0.2539], ["H", 0.1667, 0.1667, 0.2539], ["H", 0.3333, 0.5, 0.2539], ["H", 0.5, 0.8333, 0.2539], ["H", 0.5, 0.3333, 0.2539], ["H", 0.6667, 0.6667, 0.2539], ["H", 0.8333, 0.0, 0.2539], ["H", 0.6667, 0.1667, 0.2539], ["H", 0.8333, 0.5, 0.2539], ["H", 0.0, 0.8333, 0.2539], ["H", 0.0, 0.3333, 0.2539], ["O", 0.2513, 0.7479, 0.833], ["O", 0.4928, 0.9823, 0.7934], ["Y", 0.795, 0.4922, 0.6484], ["O", 0.125, 0.9004, 0.8532], ["Y", 0.5641, 0.3121, 0.7072], ["O", 0.9974, 0.4195, 0.8518], ["Y", 0.6716, 0.9738, 0.8185], ["O", 0.4668, 0.9856, 0.6272], ["O", 0.4915, 0.2133, 0.7497], ["O", 0.6296, 0.0553, 0.7269], ["O", 0.1287, 0.5464, 0.7771], ["Y", 0.8175, 0.0341, 0.7222], ["O", 0.4171, 0.1528, 0.9113], ["N", 0.38, 0.5087, 0.8573], ["Y", 0.0354, 0.5263, 0.7367], ["Y", 0.421, 0.3247, 0.7766], ["O", 0.8365, 0.6959, 0.627], ["Y", 0.7673, 0.4695, 0.9307], ["O", 0.5371, 0.5097, 0.6243], ["Y", 0.1067, 0.9212, 0.7548], ["N", 0.7286, 0.8062, 0.7082], ["N", 0.9147, 0.906, 0.9096], ["Ta", 0.7697, 0.6559, 0.718], ["O", 0.7309, 0.3716, 0.8782], ["O", 0.4568, 0.0991, 0.6844], ["O", 0.3329, 0.1854, 0.6273], ["Y", 0.2796, 0.9946, 0.6535], ["N", 0.5945, 0.4637, 0.8118], ["N", 0.0066, 0.9961, 0.9642], ["Y", 0.4091, 0.5102, 0.9458], ["N", 0.3555, 0.3404, 0.7028], ["Ta", 0.5506, 0.6014, 0.832], ["Y", 0.4749, 0.6094, 0.7118], ["Y", 0.6565, 0.1704, 0.7672], ["O", 0.8429, 0.1224, 0.7768], ["O", 0.9925, 0.5078, 0.9621], ["Y", 0.8107, 0.6079, 0.7833], ["N", 0.1376, 0.2412, 0.8853], ["Y", 0.6895, 0.7054, 0.9011], ["Y", 0.4001, 0.3141, 0.8859], ["O", 0.9339, 0.8502, 0.7841], ["Y", 0.1663, 0.6498, 0.932], ["O", 0.2267, 0.3269, 0.7621], ["O", 0.9522, 0.6899, 0.736], ["Ta", 0.3549, 0.0126, 0.9428], ["O", 0.3399, 0.1617, 0.9656], ["O", 0.2388, 0.0935, 0.792], ["Y", 0.2356, 0.6567, 0.6477], ["Y", 0.3961, 0.9036, 0.718], ["Ta", 0.1605, 0.3942, 0.8605], ["O", 0.983, 0.6671, 0.9105], ["N", 0.0648, 0.3556, 0.7092], ["Y", 0.6472, 0.1156, 0.658], ["N", 0.1811, 0.3416, 0.9588], ["N", 0.1723, 0.3595, 0.6308], ["O", 0.8234, 0.0666, 0.6762], ["Y", 0.0262, 0.1055, 0.7962], ["O", 0.3868, 0.6065, 0.6705], ["O", 0.7132, 0.7214, 0.855], ["Y", 0.3673, 0.399, 0.6533], ["O", 0.2535, 0.8476, 0.7543], ["O", 0.6498, 0.8417, 0.6259], ["N", 0.8228, 0.6712, 0.9607], ["O", 0.6628, 0.3288, 0.9649], ["Y", 0.342, 0.737, 0.7839], ["O", 0.8402, 0.1644, 0.9643], ["Y", 0.3948, 0.7452, 0.8713], ["O", 0.998, 0.9955, 0.6289], ["N", 0.1707, 0.846, 0.9596], ["O", 0.8399, 0.4116, 0.7644], ["Y", 0.8023, 0.8587, 0.6556], ["Ta", 0.177, 0.2746, 0.7233], ["Y", 0.9815, 0.2994, 0.6596], ["O", 0.8892, 0.0306, 0.8332], ["O", 0.6498, 0.8317, 0.9651], ["Ta", 0.5515, 0.8842, 0.935], ["O", 0.7209, 0.2386, 0.8173], ["Ta", 0.6694, 0.3574, 0.8386], ["O", 0.1687, 0.8153, 0.6251], ["Y", 0.9646, 0.3885, 0.8051], ["O", 0.6448, 0.2984, 0.626], ["N", 0.3813, 0.8874, 0.9132], ["O", 0.3447, 0.6752, 0.9642], ["Y", 0.3269, 0.9925, 0.8262], ["O", 0.8219, 0.1694, 0.6255], ["O", 0.7708, 0.3211, 0.6802], ["N", 0.4964, 0.7113, 0.913], ["Y", 0.0441, 0.6549, 0.8596], ["O", 0.5345, 0.9656, 0.8542], ["N", 0.0026, 0.5015, 0.6327], ["Y", 0.9878, 0.1517, 0.935], ["O", 0.6973, 0.0321, 0.9127], ["O", 0.127, 0.3143, 0.8218], ["Ta", 0.9786, 0.8337, 0.9412], ["N", 0.6873, 0.5387, 0.6853], ["O", 0.8762, 0.5425, 0.8237], ["Y", 0.007, 0.0012, 0.8675], ["O", 0.0547, 0.0678, 0.728], ["N", 0.499, 0.0004, 0.9648], ["O", 0.1846, 0.5752, 0.8875], ["N", 0.5303, 0.7318, 0.8083], ["O", 0.3938, 0.7135, 0.7375], ["N", 0.4769, 0.2114, 0.8495], ["Y", 0.5755, 0.1176, 0.8873], ["N", 0.6268, 0.538, 0.7455], ["O", 0.2432, 0.804, 0.682], ["N", 0.5645, 0.4785, 0.9154]]}, "structure_after_r2scan": {"lattice_angstrom": [[9.228, 5.328, 0.0], [-9.228, 5.328, 0.0], [0.0, 0.0, 46.358]], "sites_fractional": [["Si", 0.9979, 0.4945, 0.5956], ["Si", 0.1656, 0.8317, 0.5911], ["Si", 0.9997, 0.9998, 0.5936], ["Si", 0.1645, 0.3354, 0.5941], ["Si", 0.3341, 0.6639, 0.582], ["Si", 0.3312, 0.1714, 0.5918], ["Si", 0.5097, 0.5034, 0.5903], ["Si", 0.6648, 0.8349, 0.5912], ["Si", 0.4911, 0.9969, 0.5916], ["Si", 0.6582, 0.3222, 0.5912], ["Si", 0.8336, 0.6718, 0.5921], ["Si", 0.8319, 0.1656, 0.5906], ["C", 0.1643, 0.6625, 0.5783], ["C", 0.3295, 0.0013, 0.5779], ["C", 0.1639, 0.1681, 0.5789], ["C", 0.3359, 0.4977, 0.5775], ["C", 0.4983, 0.8346, 0.5771], ["C", 0.4988, 0.332, 0.577], ["C", 0.6695, 0.6718, 0.5769], ["C", 0.8334, 0.9993, 0.578], ["C", 0.6618, 0.1598, 0.5773], ["C", 0.8307, 0.4981, 0.5804], ["C", 0.0011, 0.8339, 0.5781], ["C", 0.9992, 0.3341, 0.5783], ["Si", 0.165, 0.6651, 0.5363], ["Si", 0.3326, 0.0013, 0.5372], ["Si", 0.1652, 0.1665, 0.5379], ["Si", 0.3335, 0.4984, 0.5362], ["Si", 0.5008, 0.8346, 0.5358], ["Si", 0.4999, 0.3327, 0.5369], ["Si", 0.6682, 0.6679, 0.5368], ["Si", 0.8343, 0.9998, 0.5374], ["Si", 0.6654, 0.1654, 0.537], ["Si", 0.8327, 0.499, 0.5383], ["Si", 0.0002, 0.8343, 0.5374], ["Si", 0.9996, 0.3333, 0.5377], ["C", 0.1667, 0.5, 0.5234], ["C", 0.3333, 0.8333, 0.5234], ["C", 0.1667, 1.0, 0.5234], ["C", 0.3333, 0.3333, 0.5234], ["C", 0.5, 0.6667, 0.5234], ["C", 0.5, 0.1667, 0.5234], ["C", 0.6667, 0.5, 0.5234], ["C", 0.8333, 0.8333, 0.5234], ["C", 0.6667, 1.0, 0.5234], ["C", 0.8333, 0.3333, 0.5234], ["C", 0.0, 0.6667, 0.5234], ["C", 0.0, 0.1667, 0.5234], ["Si", 0.1667, 0.5, 0.4825], ["Si", 0.3333, 0.8333, 0.4825], ["Si", 0.1667, 1.0, 0.4825], ["Si", 0.3333, 0.3333, 0.4825], ["Si", 0.5, 0.6667, 0.4825], ["Si", 0.5, 0.1667, 0.4825], ["Si", 0.6667, 0.5, 0.4825], ["Si", 0.8333, 0.8333, 0.4825], ["Si", 0.6667, 1.0, 0.4825], ["Si", 0.8333, 0.3333, 0.4825], ["Si", 0.0, 0.6667, 0.4825], ["Si", 0.0, 0.1667, 0.4825], ["C", 0.1667, 0.6667, 0.4689], ["C", 0.3333, 0.0, 0.4689], ["C", 0.1667, 0.1667, 0.4689], ["C", 0.3333, 0.5, 0.4689], ["C", 0.5, 0.8333, 0.4689], ["C", 0.5, 0.3333, 0.4689], ["C", 0.6667, 0.6667, 0.4689], ["C", 0.8333, 0.0, 0.4689], ["C", 0.6667, 0.1667, 0.4689], ["C", 0.8333, 0.5, 0.4689], ["C", 0.0, 0.8333, 0.4689], ["C", 0.0, 0.3333, 0.4689], ["Si", 0.1667, 0.6667, 0.4282], ["Si", 0.3333, 0.0, 0.4282], ["Si", 0.1667, 0.1667, 0.4282], ["Si", 0.3333, 0.5, 0.4282], ["Si", 0.5, 0.8333, 0.4282], ["Si", 0.5, 0.3333, 0.4282], ["Si", 0.6667, 0.6667, 0.4282], ["Si", 0.8333, 0.0, 0.4282], ["Si", 0.6667, 0.1667, 0.4282], ["Si", 0.8333, 0.5, 0.4282], ["Si", 0.0, 0.8333, 0.4282], ["Si", 0.0, 0.3333, 0.4282], ["C", 1.0, 0.5, 0.4147], ["C", 0.1667, 0.8333, 0.4147], ["C", 0.0, 0.0, 0.4147], ["C", 0.1667, 0.3333, 0.4147], ["C", 0.3333, 0.6667, 0.4147], ["C", 0.3333, 0.1667, 0.4147], ["C", 0.5, 0.5, 0.4147], ["C", 0.6667, 0.8333, 0.4147], ["C", 0.5, 1.0, 0.4147], ["C", 0.6667, 0.3333, 0.4147], ["C", 0.8333, 0.6667, 0.4147], ["C", 0.8333, 0.1667, 0.4147], ["Si", 1.0, 0.5, 0.3739], ["Si", 0.1667, 0.8333, 0.3739], ["Si", 0.0, 0.0, 0.3739], ["Si", 0.1667, 0.3333, 0.3739], ["Si", 0.3333, 0.6667, 0.3739], ["Si", 0.3333, 0.1667, 0.3739], ["Si", 0.5, 0.5, 0.3739], ["Si", 0.6667, 0.8333, 0.3739], ["Si", 0.5, 1.0, 0.3739], ["Si", 0.6667, 0.3333, 0.3739], ["Si", 0.8333, 0.6667, 0.3739], ["Si", 0.8333, 0.1667, 0.3739], ["C", 0.1667, 0.6667, 0.3603], ["C", 0.3333, 0.0, 0.3603], ["C", 0.1667, 0.1667, 0.3603], ["C", 0.3333, 0.5, 0.3603], ["C", 0.5, 0.8333, 0.3603], ["C", 0.5, 0.3333, 0.3603], ["C", 0.6667, 0.6667, 0.3603], ["C", 0.8333, 0.0, 0.3603], ["C", 0.6667, 0.1667, 0.3603], ["C", 0.8333, 0.5, 0.3603], ["C", 0.0, 0.8333, 0.3603], ["C", 0.0, 0.3333, 0.3603], ["H", 0.1667, 0.6667, 0.3372], ["H", 0.3333, 0.0, 0.3372], ["H", 0.1667, 0.1667, 0.3372], ["H", 0.3333, 0.5, 0.3372], ["H", 0.5, 0.8333, 0.3372], ["H", 0.5, 0.3333, 0.3372], ["H", 0.6667, 0.6667, 0.3372], ["H", 0.8333, 0.0, 0.3372], ["H", 0.6667, 0.1667, 0.3372], ["H", 0.8333, 0.5, 0.3372], ["H", 0.0, 0.8333, 0.3372], ["H", 0.0, 0.3333, 0.3372], ["Si", 0.9962, 0.4972, 0.9976], ["Si", 0.1655, 0.8335, 0.9988], ["Si", 0.0005, 0.9997, 0.0006], ["Si", 0.1651, 0.3311, 0.9956], ["Si", 0.335, 0.6723, 0.9996], ["Si", 0.3293, 0.1638, 0.0004], ["Si", 0.5019, 0.499, 0.0096], ["Si", 0.6645, 0.8353, 1.0], ["Si", 0.5019, 0.0021, 0.0012], ["Si", 0.6679, 0.3304, 0.9996], ["Si", 0.8308, 0.6638, 0.9982], ["Si", 0.835, 0.1666, 0.9985], ["C", 0.1652, 0.6657, 0.012], ["C", 0.3319, 0.9988, 0.0139], ["C", 0.1666, 0.1687, 0.0134], ["C", 0.3335, 0.501, 0.0119], ["C", 0.4996, 0.8339, 0.0143], ["C", 0.4994, 0.3303, 0.0138], ["C", 0.668, 0.6688, 0.0135], ["C", 0.8321, 0.9988, 0.0134], ["C", 0.6688, 0.1668, 0.0138], ["C", 0.8321, 0.4995, 0.0128], ["C", 0.9983, 0.8301, 0.0133], ["C", 0.0017, 0.3346, 0.0121], ["Si", 0.1661, 0.6669, 0.0534], ["Si", 0.332, 0.9989, 0.0543], ["Si", 0.1657, 0.1668, 0.0538], ["Si", 0.3321, 0.4996, 0.0547], ["Si", 0.4999, 0.8341, 0.0545], ["Si", 0.4998, 0.3317, 0.0553], ["Si", 0.6683, 0.6681, 0.0552], ["Si", 0.8329, 0.0003, 0.0539], ["Si", 0.6681, 0.1669, 0.0541], ["Si", 0.8341, 0.5, 0.0536], ["Si", 0.0002, 0.8322, 0.0539], ["Si", 0.0001, 0.333, 0.053], ["C", 0.1667, 0.5, 0.0678], ["C", 0.3333, 0.8333, 0.0678], ["C", 0.1667, 1.0, 0.0678], ["C", 0.3333, 0.3333, 0.0678], ["C", 0.5, 0.6667, 0.0678], ["C", 0.5, 0.1667, 0.0678], ["C", 0.6667, 0.5, 0.0678], ["C", 0.8333, 0.8333, 0.0678], ["C", 0.6667, 1.0, 0.0678], ["C", 0.8333, 0.3333, 0.0678], ["C", 0.0, 0.6667, 0.0678], ["C", 0.0, 0.1667, 0.0678], ["Si", 0.1667, 0.5, 0.1086], ["Si", 0.3333, 0.8333, 0.1086], ["Si", 0.1667, 1.0, 0.1086], ["Si", 0.3333, 0.3333, 0.1086], ["Si", 0.5, 0.6667, 0.1086], ["Si", 0.5, 0.1667, 0.1086], ["Si", 0.6667, 0.5, 0.1086], ["Si", 0.8333, 0.8333, 0.1086], ["Si", 0.6667, 1.0, 0.1086], ["Si", 0.8333, 0.3333, 0.1086], ["Si", 0.0, 0.6667, 0.1086], ["Si", 0.0, 0.1667, 0.1086], ["C", 0.1667, 0.6667, 0.1222], ["C", 0.3333, 0.0, 0.1222], ["C", 0.1667, 0.1667, 0.1222], ["C", 0.3333, 0.5, 0.1222], ["C", 0.5, 0.8333, 0.1222], ["C", 0.5, 0.3333, 0.1222], ["C", 0.6667, 0.6667, 0.1222], ["C", 0.8333, 0.0, 0.1222], ["C", 0.6667, 0.1667, 0.1222], ["C", 0.8333, 0.5, 0.1222], ["C", 0.0, 0.8333, 0.1222], ["C", 0.0, 0.3333, 0.1222], ["Si", 0.1667, 0.6667, 0.1629], ["Si", 0.3333, 0.0, 0.1629], ["Si", 0.1667, 0.1667, 0.1629], ["Si", 0.3333, 0.5, 0.1629], ["Si", 0.5, 0.8333, 0.1629], ["Si", 0.5, 0.3333, 0.1629], ["Si", 0.6667, 0.6667, 0.1629], ["Si", 0.8333, 0.0, 0.1629], ["Si", 0.6667, 0.1667, 0.1629], ["Si", 0.8333, 0.5, 0.1629], ["Si", 0.0, 0.8333, 0.1629], ["Si", 0.0, 0.3333, 0.1629], ["C", 1.0, 0.5, 0.1764], ["C", 0.1667, 0.8333, 0.1764], ["C", 0.0, 0.0, 0.1764], ["C", 0.1667, 0.3333, 0.1764], ["C", 0.3333, 0.6667, 0.1764], ["C", 0.3333, 0.1667, 0.1764], ["C", 0.5, 0.5, 0.1764], ["C", 0.6667, 0.8333, 0.1764], ["C", 0.5, 1.0, 0.1764], ["C", 0.6667, 0.3333, 0.1764], ["C", 0.8333, 0.6667, 0.1764], ["C", 0.8333, 0.1667, 0.1764], ["Si", 1.0, 0.5, 0.2173], ["Si", 0.1667, 0.8333, 0.2173], ["Si", 0.0, 0.0, 0.2173], ["Si", 0.1667, 0.3333, 0.2173], ["Si", 0.3333, 0.6667, 0.2173], ["Si", 0.3333, 0.1667, 0.2173], ["Si", 0.5, 0.5, 0.2173], ["Si", 0.6667, 0.8333, 0.2173], ["Si", 0.5, 1.0, 0.2173], ["Si", 0.6667, 0.3333, 0.2173], ["Si", 0.8333, 0.6667, 0.2173], ["Si", 0.8333, 0.1667, 0.2173], ["C", 0.1667, 0.6667, 0.2309], ["C", 0.3333, 0.0, 0.2309], ["C", 0.1667, 0.1667, 0.2309], ["C", 0.3333, 0.5, 0.2309], ["C", 0.5, 0.8333, 0.2309], ["C", 0.5, 0.3333, 0.2309], ["C", 0.6667, 0.6667, 0.2309], ["C", 0.8333, 0.0, 0.2309], ["C", 0.6667, 0.1667, 0.2309], ["C", 0.8333, 0.5, 0.2309], ["C", 0.0, 0.8333, 0.2309], ["C", 0.0, 0.3333, 0.2309], ["H", 0.1667, 0.6667, 0.2539], ["H", 0.3333, 0.0, 0.2539], ["H", 0.1667, 0.1667, 0.2539], ["H", 0.3333, 0.5, 0.2539], ["H", 0.5, 0.8333, 0.2539], ["H", 0.5, 0.3333, 0.2539], ["H", 0.6667, 0.6667, 0.2539], ["H", 0.8333, 0.0, 0.2539], ["H", 0.6667, 0.1667, 0.2539], ["H", 0.8333, 0.5, 0.2539], ["H", 0.0, 0.8333, 0.2539], ["H", 0.0, 0.3333, 0.2539], ["O", 0.2438, 0.7307, 0.833], ["O", 0.4835, 0.9651, 0.7931], ["Y", 0.7957, 0.4805, 0.6489], ["O", 0.1209, 0.8866, 0.8525], ["Y", 0.5534, 0.2881, 0.7067], ["O", 0.9964, 0.4044, 0.8509], ["Y", 0.6641, 0.967, 0.8204], ["O", 0.4679, 0.9797, 0.627], ["O", 0.482, 0.1889, 0.7497], ["O", 0.6304, 0.0384, 0.7288], ["O", 0.1277, 0.521, 0.7786], ["Y", 0.813, 0.0122, 0.7222], ["O", 0.4006, 0.1369, 0.9108], ["N", 0.3738, 0.4917, 0.8568], ["Y", 0.0441, 0.5223, 0.7379], ["Y", 0.4157, 0.3047, 0.7773], ["O", 0.8341, 0.6857, 0.6273], ["Y", 0.7672, 0.4611, 0.931], ["O", 0.5318, 0.5107, 0.6244], ["Y", 0.101, 0.901, 0.7547], ["N", 0.7238, 0.7856, 0.7082], ["N", 0.9196, 0.8992, 0.91], ["Ta", 0.7594, 0.6309, 0.7174], ["O", 0.7231, 0.355, 0.8795], ["O", 0.4649, 0.0768, 0.6848], ["O", 0.333, 0.1802, 0.6273], ["Y", 0.2868, 0.9977, 0.6546], ["N", 0.5903, 0.4499, 0.8111], ["N", 0.0051, 0.9949, 0.9643], ["Y", 0.4108, 0.5111, 0.9461], ["N", 0.3284, 0.2785, 0.6979], ["Ta", 0.5483, 0.5848, 0.8329], ["Y", 0.4598, 0.5831, 0.7169], ["Y", 0.6524, 0.1561, 0.7677], ["O", 0.8376, 0.1107, 0.7818], ["O", 0.9891, 0.5032, 0.9623], ["Y", 0.8036, 0.5834, 0.7828], ["N", 0.1382, 0.2338, 0.8871], ["Y", 0.6915, 0.6971, 0.9029], ["Y", 0.3993, 0.3092, 0.887], ["O", 0.9285, 0.8252, 0.7843], ["Y", 0.1597, 0.6416, 0.9316], ["O", 0.2877, 0.3779, 0.7542], ["O", 0.9434, 0.6701, 0.7351], ["Ta", 0.3498, 0.0043, 0.9432], ["O", 0.3379, 0.1573, 0.9655], ["O", 0.2279, 0.0747, 0.7909], ["Y", 0.2337, 0.6562, 0.6499], ["Y", 0.3956, 0.889, 0.7198], ["Ta", 0.1571, 0.3773, 0.8601], ["O", 0.9764, 0.6538, 0.91], ["N", 0.0784, 0.3545, 0.7089], ["Y", 0.6523, 0.1001, 0.6574], ["N", 0.1849, 0.3424, 0.959], ["N", 0.1768, 0.3606, 0.6302], ["O", 0.8274, 0.0532, 0.6768], ["Y", 0.003, 0.0601, 0.7982], ["O", 0.3762, 0.5949, 0.6749], ["O", 0.7074, 0.6809, 0.8574], ["Y", 0.3659, 0.3953, 0.6537], ["O", 0.231, 0.8056, 0.7539], ["O", 0.6498, 0.8411, 0.626], ["N", 0.8202, 0.6661, 0.9609], ["O", 0.6594, 0.3242, 0.9653], ["Y", 0.3372, 0.7179, 0.786], ["O", 0.8417, 0.1627, 0.9639], ["Y", 0.3871, 0.7273, 0.8705], ["O", 0.9928, 0.9896, 0.6288], ["N", 0.1667, 0.8402, 0.96], ["O", 0.8395, 0.3956, 0.7648], ["Y", 0.8004, 0.8445, 0.655], ["Ta", 0.179, 0.2627, 0.723], ["Y", 0.9852, 0.2926, 0.6598], ["O", 0.872, 0.9941, 0.8359], ["O", 0.6439, 0.8214, 0.9649], ["Ta", 0.5427, 0.8732, 0.9345], ["O", 0.7104, 0.2215, 0.8185], ["Ta", 0.6654, 0.3461, 0.8394], ["O", 0.1747, 0.8174, 0.626], ["Y", 0.9564, 0.3599, 0.8047], ["O", 0.6437, 0.2936, 0.626], ["N", 0.3733, 0.876, 0.9138], ["O", 0.3431, 0.6746, 0.964], ["Y", 0.324, 0.9783, 0.8268], ["O", 0.8273, 0.1676, 0.6254], ["O", 0.7786, 0.3063, 0.6789], ["N", 0.4917, 0.6992, 0.9128], ["Y", 0.0361, 0.6381, 0.8592], ["O", 0.5153, 0.9534, 0.8543], ["N", 0.008, 0.5011, 0.6329], ["Y", 0.9933, 0.1535, 0.9351], ["O", 0.6871, 0.0185, 0.9119], ["O", 0.1172, 0.2796, 0.8229], ["Ta", 0.9776, 0.8314, 0.9427], ["N", 0.6741, 0.5114, 0.6851], ["O", 0.8678, 0.5227, 0.8242], ["Y", 0.0146, 0.9953, 0.8688], ["O", 0.0451, 0.0668, 0.7367], ["N", 0.4973, 0.9954, 0.9644], ["O", 0.1793, 0.5606, 0.8875], ["N", 0.5299, 0.7245, 0.8124], ["O", 0.4094, 0.7137, 0.7406], ["N", 0.4696, 0.2047, 0.8494], ["Y", 0.5638, 0.1056, 0.8877], ["N", 0.6175, 0.5118, 0.7451], ["O", 0.2356, 0.7941, 0.684], ["N", 0.5615, 0.4708, 0.9176]]}, "definitions": "The barrier for holes is the channel's valence edge less the insulator's, and that for electrons is the insulator's conduction edge less the channel's. By our own rule, the glass's valence edge passes over one filled level for every 20 anions, which in oxides usually puts it 0.2 to 0.7 eV under the highest, and with nitrogen can put it further. Its conduction edge passes over up to as many empty levels that are spread over fewer than ten atoms.", "run_times": ["r²SCAN and HSE06 on the channel's crystal (8 atoms): 8 s on 16 vCPUs (Intel Xeon).", "melt, quench and vibrations of the glass with PET-MAD, 6 runs (99 atoms): 2,468 to 2,972 s each on 4 vCPUs (AMD EPYC).", "r²SCAN relaxation of the glass in the DFT code, 6 runs (99 atoms): 147 to 1,969 s each on 16 vCPUs (AMD EPYC, Intel Xeon).", "levels of the glass in the DFT code, once with HSE06 and twice with dielectric-dependent PBE0, 6 runs (99 atoms): 269 to 788 s each on 16 vCPUs (Intel Xeon).", "melt and quench of the insulator on the channel with PET-MAD, 10 runs (275 atoms): 1,098 to 1,495 s each on 16 vCPUs (AMD EPYC).", "r²SCAN relaxation of the stack in the DFT code, 10 runs (371 atoms): 267 to 527 s each on 16 vCPUs (AMD EPYC, Intel Xeon)."]}